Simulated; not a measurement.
{"formula": "C3H10I3NO3Pb", "space_group": "C2", "property": "Bader charges", "method": {"name": "r²SCAN+rVV10, with Bader's analysis of the density", "program": "our DFT code", "known_error": "In our tests on over 100 crystals, our DFT code's and VASP's mean charges of an element differed by 0.01 e in the median, and by about 0.3 e at most, in perchlorates, where our DFT code's match a calculation with all the electrons."}, "notes": ["Sites are numbered by element in the order of the structure's list, and are given only where an element's atoms differ by 0.05 e or more.", "A Bader charge is not an oxidation state: in a salt it's usually smaller, and in an alloy it also counts how the atoms share the space.", "Our own script averages the atoms' charges, and gives any maximum of the density on a bond between two like atoms of a non-metal or metalloid to those atoms.", "The values leave out spin–orbit coupling.", "The remaining notes are on the crystal's structure and ground state.", "The gap in r²SCAN+rVV10 is typically 20 to 30% too narrow, by our tests.", "With spin–orbit coupling a gap in r²SCAN+rVV10 is usually too narrow, so it needn't be nearer the real one than the gap without."], "structure": {"cell": {"a": 22.122, "b": 6.464, "c": 8.934, "beta": 93.22}, "sites": [["N", "4c", 0.1609, -0.0053, 0.0707], ["H", "4c", 0.1063, 0.9527, 0.7261], ["H", "4c", 0.1235, 0.905, 0.086], ["H", "4c", 0.14, 0.1467, 0.6778], ["H", "4c", 0.147, 0.1217, 0.0086], ["H", "4c", 0.1551, 0.134, 0.2813], ["H", "4c", 0.1781, 0.7607, 0.3227], ["H", "4c", 0.1909, 0.9101, 0.0088], ["H", "4c", 0.2017, 0.8848, 0.7072], ["H", "4c", 0.2361, 0.9154, 0.4092], ["H", "4c", 0.2519, 0.2904, 0.7636], ["Pb", "4c", 0.0048, 0.4667, 0.2578], ["C", "4c", 0.1896, 0.0576, 0.2178], ["C", "4c", 0.2147, 0.8686, 0.3018], ["C", "4c", 0.239, 0.212, 0.1889], ["O", "4c", 0.1454, 0.0215, 0.7381], ["O", "4c", 0.2382, 0.7957, 0.6874], ["O", "4c", 0.245, 0.7459, 0.9374], ["I", "4c", 0.0146, 0.9663, 0.2548], ["I", "4c", 0.1014, 0.4905, 1.0033], ["I", "4c", 0.1079, 0.4728, 0.5259]], "relaxed_in": "r²SCAN+rVV10", "starting_structure": "a measured one from the Crystallography Open Database"}, "values": {"mean_charges_e": {"N": -1.14, "H": 0.36, "Pb": 1.02, "C": 0.67, "O": -1.24, "I": -0.58}, "charges_of_unlike_sites_e": {"H1": 0.6, "H2": 0.46, "H3": 0.59, "H4": 0.47, "H5": 0.09, "H6": 0.05, "H7": 0.53, "H8": 0.66, "H9": 0.07, "H10": 0.04, "C1": 0.31, "C2": -0.03, "C3": 1.72}, "mean_basin_volumes_Å3": {"N": 12.0, "H": 4.3, "Pb": 26.8, "C": 7.5, "O": 18.8, "I": 51.3}}, "ground_state": {"method": "r²SCAN+rVV10", "program": "our DFT code", "energy_above_hull_meV_per_atom": 78, "magnetic_order": "none"}, "run_times": {"this_property": ["Our DFT code, r²SCAN+rVV10 single point with Bader charges (42 atoms, 72 k-points): 44 s on 16 vCPUs (AMD EPYC)."]}}